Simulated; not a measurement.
{"formula": "C6H7BrN2O2", "space_group": "Fdd2", "property": "band gap", "method": {"name": "HSE06, without phonons or spin–orbit coupling, but for the values that name the coupling", "program": "dft", "known_error": ""}, "notes": ["HSE06's band edges were sought on its k-mesh, at points where the ground state's bands lie at or near their edges, and where its own levels pointed to a narrower gap. So a place that symmetry doesn't fix is usually taken from those bands, and is only rough.", "Coordinates of k are in the reciprocal axes of the conventional cell."], "values": {"band_gap_eV": 3.11, "gap_type": "indirect, but nearly direct", "valence_top_at": "near k = (1, 1, 0.32)", "conduction_bottom_at": "zone-boundary point k = (0.5, 0.5, 0.5)", "least_direct_gap_eV": 3.14, "least_direct_gap_at": "near k = (1, 1, 0.4)", "band_gap_with_spin_orbit_eV": 3.05}, "structure": {"cell": {"a": 20.509, "b": 29.214, "c": 5.026}, "sites": [["C", "16b", 0.0683, 0.0389, 0], ["C", "16b", 0.0711, 0.0787, 0.1486], ["C", "16b", 0.0988, 0.2973, 0.6908], ["C", "16b", 0.1011, 0.2575, 0.5395], ["C", "16b", 0.1084, 0.0026, 0.0703], ["C", "16b", 0.1118, 0.0835, 0.3673], ["H", "16b", 0.0002, 0.1106, 0.9129], ["H", "16b", -0.0023, 0.1228, 0.2406], ["H", "16b", 0.0356, 0.0363, 0.8311], ["H", "16b", 0.056, 0.1464, 0.0471], ["H", "16b", 0.0666, 0.3, 0.8606], ["H", "16b", 0.1077, 0.4709, 0.4581], ["H", "16b", 0.1129, 0.1151, 0.4794], ["O", "16b", 0.0348, 0.2195, 0.8374], ["O", "16b", 0.0525, 0.188, 0.4553], ["N", "16b", 0.0291, 0.1173, 0.0813], ["N", "16b", 0.0598, 0.2192, 0.6154], ["Br", "16b", 0.066, 0.4075, 0.0946]], "relaxed_in": "r²SCAN+rVV10", "starting_structure": "a measured one from the Crystallography Open Database"}, "ground_state": {"method": "r²SCAN+rVV10", "program": "dft", "energy_above_hull_meV_per_atom": 369, "band_gap_eV": 2.26, "magnetic_order": "none"}, "notes_on_the_results": {"notes": ["At their nearest, the two edges' k-points lie 0.29 Å⁻¹ apart.", "The gap with spin–orbit coupling is HSE06's, less the 0.06 eV that the coupling takes from the gap in r²SCAN on this structure.", "The remaining notes are on the crystal's structure and ground state.", "Its volume ends 5% smaller than in the measured structure from which it began. The calculation leaves out thermal and zero-point expansion."]}, "run_times": {"this_property": ["HSE06 single point with band energies (72 atoms, 10 k-points, bands at 6 k-points): 61 s on 32 vCPUs (Intel Xeon).", "r²SCAN single point, 2 runs (72 atoms): 20 s (20 k-points) and 48 s (81 k-points) on 16 vCPUs (Intel Xeon).", "r²SCAN single point with band energies, 3 runs (72 atoms, 20 k-points): from 49 s (bands at 34 k-points) to 63 s (bands at 38 k-points) on 16 vCPUs (Intel Xeon), summing to 2.7 min.", "r²SCAN+SOC single point with band energies (72 atoms, 20 k-points, with a search for the band edges over many further k-points): 5.3 min on 16 vCPUs (Intel Xeon).", "Together these used 3.0 vCPU-hours.", "Of these, the runs added for a study of the band edges with spin–orbit coupling (methods run: r²SCAN, r²SCAN+SOC) used 2.4 vCPU-hours.", "A calculation may also rest on runs that weren't added for it."]}}